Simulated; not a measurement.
{"material": "amorphous Sc₀.₇Si₀.₃O₁.₆₅ on Si", "family": "amorphous insulators on silicon, germanium and other cubic channels", "design": {"channel": "Si", "host": "Sc", "guest": "Si", "share": 0.3, "nitrogen": 0}, "what": "band alignment of amorphous Sc₀.₇Si₀.₃O₁.₆₅ and Si(001), as the mean of 10 stacks", "method": "A stack is periodic, with two abrupt interfaces on Si(001), and has no native oxide, interlayer or hydrogen. No fixed charge is added. The insulator has just enough extra anions to take the electrons of the faces' cut bonds. The insulator was melted and quenched between the faces by the learned potential PET-MAD, with every mass set to 25 u, under restraints that keep the channel whole, its back bonds free of anions, the anions apart and the film unpolarised. Then r²SCAN relaxed it for up to about eight steps at one k-point, with the channel's inner planes held, and lined up the two sides by the potentials at their atoms. The insulator's edges are medians over 6 cells of the glass alone, which PET-MAD quenched and r²SCAN relaxed. They are from PBE0 with 1/ε∞ of exact exchange, in one snapshot of PET-MAD's zero-point and 300 K vibrations. The channel's edges are HSE06's at r²SCAN's lattice, with the valence edge raised as spin–orbit coupling raises r²SCAN's. The code is our DFT code, but for the channel's lattice and spin–orbit shift and the glass's ε∞, which are VASP's. VASP is version 6.6.1, in our patched build r9 for the channel, and our patched build r10 for the permittivity. Stacks and cells of the glass are tested by their structures, with limits of our own, and those that fail are left out of the means. A stack fails if no chain of bonds leads through its insulator, if it holds a molecule of N₂, or if it partly crystallised. A cell of the glass fails for either of the last two reasons, and also counts as partly crystallised if neighbouring cations' bond-order vectors q₆ overlap by over 0.5 on average. One with a bond between two anions is also run in r²SCAN on 2×2×2 k-points, and fails unless it has a gap of at least 0.5 eV there. Any that fail several tests are counted under only one. The method's own check against measurements was made without these tests. In 3 of the 6 cells of the glass that count, the conduction edge passes over a different number of empty levels in the snapshot than at rest, so its shift with the vibrations is partly a change of level. PET-MAD gives forces in two ways, as the gradient of its energy and by a quicker direct prediction, which needn't agree with it. The glass alone was quenched with the gradient. The stacks, and the glasses in the method's own check against measurements, were quenched with the direct forces. On average, the middles of the stacks' films are 90% as dense as the glass. In 1 of the 10 stacks that count, the potential bends inside the channel as if that had lost electrons to the film. The optical permittivity is from r²SCAN in VASP.", "check_against_measurements": {"summary": "This method failed its check, against internal photoemission from one group on 12 channels and photoemission from seven groups on silicon. Between channels, a change in the insulator's conduction edge over the channel's valence edge was 0.68 eV off (root mean square), where 0.5 was allowed and predicting no change gives 0.70. A change of insulator was 0.69 eV off for electrons, against 0.64, and 0.87 for holes, against 0.92. Without silica, both were about twice as far off as predicting no change. Against internal photoemission, the conduction edges of insulators other than silica lay 0.5 eV too low on silicon, on average, and 0.5 eV too high on germanium. Barriers for holes were 0.7 eV too high on average, and Al₂O₃'s and HfO₂'s on silicon 0.9 to 2.3 eV too high. Nine of the alloy channels weren't compared, SiGe among them. The channel's gap, which the barrier for electrons subtracts, is unchecked, as are the density, the permittivity and the bonds.", "properties": {}}, "caveats": ["The potential feels no long-range field, and it sets where the ions near the interface end up, and so the interface's dipole. Melting eight pairs again in r²SCAN moved their mean barriers by up to 0.7 eV, and the standard errors leave that out.", "A stack has a gap if r²SCAN gives it over 0.3 eV at its one k-point. The others are averaged in, and the mean is unsound if they are the majority.", "By our own rule, a cell is partly crystallised if its cations' strongest Bragg peak is over half a perfect crystal's. Glassy ones have 0.15 to 0.4 of it, and some lie between.", "The hybrid's gaps of these glasses can miss those of real films by about 2 eV either way. Silica's is 9.9 eV against a measured 8.9 (Afanas'ev and Stesmans, 2000)."], "against_photoemission": "This very pair wasn't compared. In the check's Sc₂O₃ on Si, the insulator's conduction edge over the channel's valence edge is 0.33 eV below one group's measured value, and the barrier for holes is 0.51 eV above what follows from that group's gap of the insulator. This design may miss by another amount.", "percent_of_stacks_with_a_gap": 100.0, "channel_gap_ev": 1.117, "values": {"electron_barrier_ev": 2.059, "hole_barrier_ev": 3.509, "insulator_gap_ev": 6.685, "density_g_cm3": 3.206, "optical_permittivity": 3.405}, "standard_errors_of_sampling": {"electron_barrier_ev": 0.125, "hole_barrier_ev": 0.154, "insulator_gap_ev": 0.081, "density_g_cm3": 0.063, "optical_permittivity": 0.069}, "standard_deviation_between_stacks_ev": 0.387, "with_the_glass_edges_from": {"r2scan": {"electron_barrier_ev": 1.071, "hole_barrier_ev": 2.395}, "hse06": {"electron_barrier_ev": 1.651, "hole_barrier_ev": 3.097}, "dielectric_dependent_pbe0_at_rest": {"electron_barrier_ev": 2.188, "hole_barrier_ev": 3.707}}, "tests_of_the_structures": {"stacks": {"calculated": 10, "passed": 10}, "cells_of_the_glass": {"calculated": 6, "passed": 6}}, "definitions": "The barrier for holes is the channel's valence edge less the insulator's, and that for electrons is the insulator's conduction edge less the channel's. By our own rule, the glass's valence edge passes over one filled level for every 20 anions, which in oxides usually puts it 0.2 to 0.7 eV under the highest, and with nitrogen can put it further. Its conduction edge passes over up to as many empty levels that are spread over fewer than ten atoms.", "run_times": ["r²SCAN and HSE06 on the channel's crystal in our DFT code (8 atoms): 26 s on 16 vCPUs (Intel Xeon).", "melt and quench of the insulator on the channel with PET-MAD, 10 runs (226 atoms): 924 to 1,342 s each on 16 vCPUs (AMD EPYC).", "r²SCAN relaxation of the stack in our DFT code, 10 runs (226 atoms): 119 to 184 s each on 16 vCPUs (AMD EPYC, Intel Xeon).", "melt, quench and vibrations of the glass with PET-MAD, on its energy's gradient, 6 runs (106 atoms): 4,862 to 5,026 s each on 4 vCPUs (AMD EPYC).", "r²SCAN relaxation of the glass in our DFT code, 6 runs (106 atoms): 108 to 220 s each on 16 vCPUs (AMD EPYC, Intel Xeon).", "levels of the glass in our DFT code, once with HSE06 and twice with dielectric-dependent PBE0, 6 runs (106 atoms): 182 to 493 s each on 16 vCPUs (AMD EPYC, Intel Xeon)."]}